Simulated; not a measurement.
{"step": "MoOCl2* → MoOCl* + Cl*", "face": "Mo₅Si₃(110)", "about": "Part of a network of reactions for the thermal atomic layer deposition of Mo5Si3 on itself. The slab was cut from the crystal at rev-vdW-DF2's lattice (a = 9.661, c = 4.905 Å), and is 6.8 Å thick, with its lowest 39% of atoms held and Si outermost. In rev-vdW-DF2 it had the lowest surface energy of 18 endings of 3 low-index faces that aren't polar, each in its smallest cell, at chemical potentials midway between those of the film's equilibria with its two neighbouring solids. In rev-vdW-DF2's tests of this slab with Cl, CO and an adatom, a finer k-mesh than the energies' moved an energy of adsorption by up to 0.01 eV (0.7%), a wider cell (where the site was the same) by 0.010 eV (0.5%), and more held layers by 0.11 eV (5.8%), where the percentages are of those energies' mean size.", "method": "Plane-wave PAW DFT in our DFT code. rev-vdW-DF2 made the structures and vibrations, from starts that learned potentials proposed, and r²SCAN+rVV10, optB88-vdW and RPBE are single points on those structures. optB88-vdW is close kin to rev-vdW-DF2, so their agreement shows little, and RPBE has no dispersion, so it binds large fragments too weakly. A star marks what is adsorbed. Each fragment is alone in its cell on a clean face, where a film that grows is crowded and rough. Energies are electronic, with no zero-point energy unless they say so. The slab is Mo30Si24, with its lowest 21 atoms held, in a cell of 1.01 nm² by 22.5 Å, with a dipole correction. Its k-mesh is 2×2 shifted for structures and 3×3 for energies, which are extrapolated from a Gaussian smearing of 0.2 eV. Each energy had a search for lower electronic states. rev-vdW-DF2's also tested for a magnet, and the other methods have spin only where it found one. Wavenumbers are with the slab held still, so by the reduced mass the stretch of a bond to one of its atoms is too low, by up to about half where that atom is much the lighter. Reactants and products are each at their lowest found, and apart, from runs that aren't among those timed here. Atoms count as bonded within 1.22 times the sum of their covalent radii plus 0.1 Å, and hollows of different stacking aren't told apart.", "search": "The learned potential PET-MAD began 18 scans and 40 guesses with the bonds half made, and refined the lowest, which it also tried at 24 other places. Another learned potential climbed from 32 copies of the lowest tops. DFT tried 2 of the lowest paths, and a lower one may exist. Moves between sites and conformers are taken to be faster than the step. One calculator jumped between all these structures, which is the likely cause of any warning on its trajectory's energy.", "known_errors": ["Against 15 barriers of small molecules on Ru, Rh, Ir and NiAl, derived from measurements (three are those of functionals that match molecular beams, one of them RPBE), the mean absolute error was 0.41 eV (46% of the mean size) in rev-vdW-DF2, 0.50 (55%) in r²SCAN+rVV10, 0.35 (39%) in optB88-vdW and 0.16 (18%) in RPBE. On average rev-vdW-DF2 put the 7 from the gas 0.56 eV (77%) too low, the 5 splittings on the surface 0.29 eV (31%) too low and the 3 recombinations 0.28 eV (22%) too high. In rev-vdW-DF2, 29 differences between them of over 0.2 eV (0.87 on average) were 58% off, and 86% had the right sign. So rev-vdW-DF2 missed our pass mark (0.2 eV and 25%, with differences under 50% off and 85% right in sign). RPBE met it. Trends between faces are barely tested. No measured case had a halogen, a precursor or a large ligand, or was on Mo or a silicide.", "In all 26 whole reactions that were checked against tabulated enthalpies (of metal halides, carbonyls and RuO₄), all four methods put the way from the gaseous precursor to the film too far uphill, by a mean 1.6 to 1.9 eV a molecule (47% to 57% of the mean size). Their spread doesn't show this error, and how it's shared among the steps is unknown.", "A random 162 steps were searched again on PET-MAD alone, about three times as hard and from another seed. In rev-vdW-DF2 its top was over 0.1 eV lower (about 14% of a typical barrier) in 24, and that much higher in 11. Only 10 of the lower ones were converged saddles that lead to the products, and those were at most 0.5 eV lower.", "As a test of the program alone, VASP made r²SCAN+rVV10 single points on the same structures for 1099 steps of smaller fragments without spin. Its barriers differed from our DFT code's by a mean 0.004 eV (0.6% of their mean size), and by at most 0.03."], "outcome": "The top is a saddle that was converged on DFT's forces, with a negative curvature along its mode. DFT relaxations from its two sides gave the structures before and after it. Those could stop at 0.05 eV/Å, so either may be a shelf and no true minimum. The saddle's mode hardly changes the reacting Mo–Cl distance, so it's mainly another motion, such as a turn, a slide or an approach to the slab.", "top_above_the_reactants_eV": {"rev-vdW-DF2": 0.85, "r²SCAN+rVV10": 0.92, "optB88-vdW": 0.78, "RPBE": 0.48, "range": "0.44 eV, 58% of their mean size (0.14 eV without RPBE)"}, "reaction_energy_eV": {"rev-vdW-DF2": -0.13, "r²SCAN+rVV10": -0.09, "optB88-vdW": -0.17, "RPBE": -0.17, "range": "0.08 eV, 57% of their mean size (0.08 eV without RPBE)", "signs": "agree"}, "rates": {"about": "By transition-state theory, at kT/h over the highest in free energy of the top and the two sides, with no tunnelling, diffusion or count of equivalent paths. Where two fragments meet, a constant is per site, and is to be multiplied by both coverages. The adsorbate's atoms vibrate harmonically on a rigid slab, with imaginary modes and those under 50 cm⁻¹ raised to that, which understates the entropy of what is loosely bound.", "°C": [200, 300, 400], "forward": {"rev-vdW-DF2_zero_point_change_to_the_top_eV": -0.03, "rev-vdW-DF2_prefactor_over_the_top_at_300_°C_per_s": "4.0e+13", "log10_rate_constant_per_s": {"rev-vdW-DF2": [4.9, 6.4, 7.5], "r²SCAN+rVV10": [4.1, 5.8, 7.0], "optB88-vdW": [5.6, 7.0, 8.1], "RPBE": [8.8, 9.7, 10.3], "range": [4.7, 3.9, 3.3], "range_without_RPBE": [1.5, 1.2, 1.1]}}, "backward": {"rev-vdW-DF2_zero_point_change_to_the_top_eV": -0.01, "rev-vdW-DF2_prefactor_over_the_top_at_300_°C_per_s": "1.9e+13", "log10_rate_constant_per_s": {"rev-vdW-DF2": [2.9, 4.7, 6.0], "r²SCAN+rVV10": [2.6, 4.5, 5.8], "optB88-vdW": [3.3, 5.1, 6.3], "RPBE": [6.5, 7.7, 8.5], "range": [3.9, 3.2, 2.7], "range_without_RPBE": [0.7, 0.6, 0.5]}}}, "in_rev-vdW-DF2": {"apart": {"MoOCl2*": "Mo to 3 Mo and 3 Si; Cl to 2 Mo (×2); O to 1 Si", "MoOCl*": "Mo to 3 Mo and 3 Si; Cl to 2 Mo; O to 2 Mo", "Cl*": "Cl to 2 Mo"}, "along_the_path": {"before": {"eV_against_the_top_on_the_structures_mesh": -0.23, "parting_Mo1–Cl2_Å": 2.62, "bonded": "Mo to 3 Mo and 3 Si; Cl to 1 Si; O to 2 Mo"}, "top": {"eV_against_the_top_on_the_structures_mesh": 0.0, "parting_Mo1–Cl2_Å": 3.9, "bonded": "Mo to 3 Mo and 3 Si; Cl to 1 Si; O to 2 Mo"}, "after": {"eV_against_the_top_on_the_structures_mesh": -0.06, "parting_Mo1–Cl2_Å": 4.03, "bonded": "Mo to 3 Mo and 3 Si; Cl to 1 Mo and 1 Si; O to 2 Mo"}}, "at_the_top": {"bonds_to_the_slab_Å": {"Mo1–Si(s)": [2.38, 2.49, 2.63], "Mo1–Mo(s)": [2.93, 3.1, 3.29], "Cl2–Si(s)": [2.19], "O4–Mo(s)": [2.0, 2.1]}, "own_bonds_Å": {"Mo1–Cl3": 2.27, "Mo1–O4": 2.05}, "bader_charge_e": -1.38, "bader_charges_e": {"Mo1": 0.84, "Cl2": -0.68, "Cl3": -0.5, "O4": -1.04}, "work_function_eV": {"clean": 4.92, "with_it": 5.33}, "d_band_centre_of_the_bonded_atoms_when_clean_eV": -0.34, "largest_move_of_a_slab_atom_Å": 0.36, "wavenumbers_cm-1": "43i 41 46 97 113 159 198 262 271 385 423 479", "structure_Å": "Mo1 0.00 0.00 0.84; Cl2 1.27 3.55 1.81; Cl3 -0.83 0.34 2.93; O4 0.44 -1.97 0.48; Mo(s) 0.58 0.93 -2.05; Si(s) -1.33 -0.60 -1.03; Mo(s) -1.95 1.95 -0.95; Mo(s) 1.74 -1.52 -0.96; Si(s) 2.19 0.89 0.05; Si(s) 0.36 2.51 0.12; Mo(s) -0.18 -3.42 -0.90"}}, "run_times": ["a search for a fragment's poses with the learned potential PET-MAD (58 atoms): 448 s on 16 vCPUs (Intel Xeon).", "a search for a step's saddles with the learned potential PET-MAD (58 atoms): 1,626 s on 16 vCPUs (Intel Xeon).", "rev-vdW-DF2 search for a saddle and its ends in our DFT code, with the learned potential PET-MAD choosing the steps, 4 runs (58 atoms): 95 to 384 s each on 16 vCPUs (AMD EPYC).", "rev-vdW-DF2 relaxation of a slab in our DFT code (54 atoms): 20 s on 16 vCPUs (AMD EPYC).", "rev-vdW-DF2 single point on a slab in our DFT code, with a search for lower electronic states, 3 runs (54 to 58 atoms): 14 to 157 s each on 16 vCPUs (AMD EPYC, Intel Xeon).", "r²SCAN+rVV10 single point on a slab in our DFT code, with a search for lower electronic states, 2 runs (54 to 58 atoms): 68 to 105 s each on 16 vCPUs (AMD EPYC, Intel Xeon).", "optB88-vdW single point on a slab in our DFT code, with a search for lower electronic states, 2 runs (54 to 58 atoms): 19 to 117 s each on 16 vCPUs (AMD EPYC, Intel Xeon).", "RPBE single point on a slab in our DFT code, with a search for lower electronic states, 2 runs (54 to 58 atoms): 16 to 20 s each on 16 vCPUs (AMD EPYC).", "searches for saddles and their ends with a learned potential, and not DFT (58 atoms): 21 s on one shared H100.", "rev-vdW-DF2 force constants of an adsorbate by finite differences in our DFT code (58 atoms): 257 s on 16 vCPUs (Intel Xeon)."]}